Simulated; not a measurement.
{"formula": "KMgInCl4", "space_group": "P2_1/m", "property": "effective masses", "method": {"name": "r²SCAN+rVV10 without spin–orbit coupling or phonons, as the bare bands' conductivity masses, averaged over each edge's carriers at 300 K", "program": "The DFT code and BoltzTraP2 26.3.1", "known_error": "In our tests against HSE06 with spin–orbit coupling, r²SCAN's mean masses were 8% off for the electrons of 12 semiconductors and 13% off for the holes of nine, which were mostly too light."}, "notes": ["A carrier's mass is the harmonic mean over directions.", "The distance to the next band is the least at one k-point, among the states within 0.1 eV of the edge.", "Spin–orbit coupling on its heavy atoms can change the masses markedly.", "Spin–orbit coupling splits a degenerate valence top, and can make the holes' density-of-states mass lighter.", "Coordinates of k are in the reciprocal axes of the conventional cell.", "The remaining notes are on the crystal's structure and ground state.", "The gap of a halide in r²SCAN+rVV10 is typically 25 to 35% too narrow, by our tests."], "structure": {"cell": {"a": 7.033, "b": 6.979, "c": 8.707, "beta": 109.08}, "sites": [["K", "2e", 0.2121, 0.25, 0.0475], ["Mg", "2e", 0.7801, 0.25, 0.2086], ["In", "2e", 0.2781, 0.25, 0.5654], ["Cl", "2e", 0.597, 0.25, 0.933], ["Cl", "2e", 0.5753, 0.25, 0.3693], ["Cl", "4f", -0.0075, 0.4965, 0.7362]], "relaxed_in": "r²SCAN+rVV10", "starting_structure": "a calculated one from the Alexandria database"}, "values": {"electron_mass_mₑ": 0.96, "electron_masses_by_direction_mₑ": {"at 5° from c": 0.9, "along b": 0.92, "at 5° from the normal to the bc plane": 1.1}, "electron_density_of_states_mass_mₑ": 1.2, "effective_density_of_conduction_states_at_300_K_per_cm3": 3.4e+19, "conduction_bottom_at": "zone-boundary point k = (0, 0, 0.5)", "distance_to_the_next_conduction_band_eV": 0.0, "hole_mass_mₑ": 2.0, "hole_masses_by_direction_mₑ": {"along b": 1.2, "at 8° from the normal to the ab plane": 1.8, "at 8° from a": 7.0}, "hole_density_of_states_mass_mₑ": 3.3, "effective_density_of_valence_states_at_300_K_per_cm3": 1.5e+20, "valence_top_at": "zone-boundary point k = (0, 0.5, 0.5)", "distance_to_the_next_valence_band_eV": 0.0}, "ground_state": {"method": "r²SCAN+rVV10", "program": "dft", "energy_above_hull_meV_per_atom": 87, "magnetic_order": "none"}, "notes_on_the_results": {"notes": ["Two bands meet at the valence top, to within 5 meV."]}, "run_times": {"this_property": ["r²SCAN+rVV10 single point with band energies, 6 runs (14 atoms, 24 k-points): from 10 s (bands at 42 k-points) to 31 s (bands at 320 k-points) on 16 vCPUs, summing to 2.0 min.", "BoltzTraP2, band interpolation and Boltzmann transport (14 atoms, 4 bands, 794 irreducible k-points): 17 s on 4 vCPUs (Intel Xeon).", "Together these used 33 vCPU-minutes."]}}